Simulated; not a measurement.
{"formula": "SrZr(PO4)2", "space_group": "C2/m", "property": "elastic stiffness", "method": {"name": "r²SCAN, from the stresses under strains of about 1% with the atoms relaxed, at 0 K", "program": "dft", "known_error": "In our tests of r²SCAN on semiconductors and insulators without moments, the bulk modulus was typically 6% from the measured one (167 crystals), and the shear modulus 4%, mostly too high (57)."}, "notes": ["The constants are the independent ones, in Voigt's notation, with x along a and y in the plane of a and b.", "The first three moduli are a polycrystal's, as Hill's means of Reuss's and Voigt's bounds, and they give the sound speeds and the Debye temperature. The hydrostatic bulk modulus is a single crystal's, in the limit of zero pressure. The minimum conductivity is Cahill's estimate of what vibrations alone would carry in the same solid fully disordered, at high temperature, and isn't the crystal's.", "An elastically stable crystal can still have unstable vibrations.", "The remaining notes are on the crystal's structure and ground state.", "The gap in r²SCAN is typically 20 to 30% too narrow, by our tests."], "values": {"bulk_modulus_GPa": 65.9, "shear_modulus_GPa": 41.8, "young_modulus_GPa": 103, "poisson_ratio": 0.24, "elastically_stable": true, "elastic_constants_GPa": {"C11": 87.0, "C12": 45.6, "C13": 28.7, "C22": 198, "C23": 59.3, "C33": 116, "C44": 58.4, "C55": 38.0, "C66": 38.7, "C15": -15.6, "C25": -23.0, "C35": -9.2, "C46": -16.7}, "density_g_per_cm3": 3.65, "hydrostatic_bulk_modulus_GPa": 57.5, "bulk_modulus_bounds_GPa": [57.5, 74.3], "shear_modulus_bounds_GPa": [38.7, 44.9], "universal_anisotropy_index": 1.1, "bulk_over_shear_modulus": 1.58, "young_moduli_along_x_y_z_GPa": [71.4, 151, 95.4], "linear_compressibilities_along_x_y_z_per_TPa": [9.8, 1.82, 5.78], "longitudinal_sound_speed_km_per_s": 5.77, "transverse_sound_speed_km_per_s": 3.38, "mean_sound_speed_km_per_s": 3.75, "debye_temperature_K": 463, "minimum_lattice_thermal_conductivity_W_per_m_K": 1.2}, "structure": {"cell": {"a": 8.324, "b": 5.339, "c": 7.554, "beta": 92.3}, "sites": [["Sr", "2a", 0, 0, 0], ["Zr", "2c", 0, 0, 0.5], ["P", "4i", 0.3639, 0, 0.7294], ["O", "4i", 0.2366, 0, 0.5765], ["O", "4i", 0.2974, 0, 0.9116], ["O", "8j", 0.0303, 0.2633, 0.2958]], "relaxed_in": "r²SCAN", "starting_structure": "a calculated one from the Open Quantum Materials Database"}, "ground_state": {"method": "r²SCAN", "program": "dft", "energy_above_hull_meV_per_atom": 10, "magnetic_order": "none"}, "notes_on_the_results": {"notes": ["The remaining notes are on the crystal's structure and ground state.", "Another structure of this formula, one from the Materials Project in space group P-1, lies 6 meV per atom below the crystal."]}, "run_times": {"this_property": ["r²SCAN relaxation in a fixed cell for the elastic constants, 9 runs (12 atoms, 120 k-points): from 8 s (2 steps) to 17 s (5 steps) on 16 vCPUs (AMD EPYC), summing to 2.0 min."]}}